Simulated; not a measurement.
{"formula": "Ir", "space_group": "Fm-3m", "property": "sound speeds, the Debye temperature, and rough estimates of the thermal conductivity", "method": {"name": "Christoffel's equation for sound, starting from the crystal as relaxed in LDA", "program": "dft", "run_in": "LDA", "by_quantity": ["Debye temperature, longitudinal speed of sound, transverse speed of sound: LDA, from the elastic constants"], "in_general": "The elastic constants, from strained cells in the ground state's own method, give the speeds and the Debye temperature. Cahill's model gives the conductivity of a glass, and Slack's formula a rough one for the crystal, with no scattering calculated and the anharmonicity guessed from Poisson's ratio. In our test on 51 measured crystals, with r²SCAN's elastic constants, Slack's was typically off by a factor of 2.6, either way. The ground state's own program gives the stresses. Our own scripts fit the elastic constants to them, and apply the published formulas."}, "values": {"longitudinal_sound_speed_of_a_polycrystal_in_km/s": 5.67, "shear_sound_speed_of_a_polycrystal_in_km/s": 3.3, "Debye_mean_of_the_sound_speeds_in_km/s": 3.65, "highest_sound_speed_in_any_direction_in_km/s": 5.88, "lowest_sound_speed_in_any_direction_in_km/s": 2.94, "acoustic_impedance_of_a_polycrystal_in_MRayl": 130.9, "Debye_temperature_from_the_elastic_constants_in_K": 453, "least_lattice_thermal_conductivity_at_300_K_by_Cahill's_model_in_W/(m_K)": 1.03, "lattice_thermal_conductivity_at_300_K_by_Slack's_formula_in_W/(m_K)": null}, "structure": {"cell": {"a": 3.811}, "sites": [["Ir", "4a", 0, 0, 0]], "relaxed_in": "LDA", "starting_structure": "a measured one from the Crystallography Open Database"}, "notes_on_the_results": {"notes": ["Sound, from the elastic constants by the DFT code's LDA: in a polycrystal 5.67 km/s lengthwise and 3.30 in shear, from a bulk modulus of 408 GPa, a shear modulus of 251 GPa and a density of 23.07 g/cm³. Its acoustic impedance is 130.9 MRayl.", "The three waves' speeds in km/s are 5.40, 3.56 and 3.56 along a. Over all directions they range from 2.94 to 5.88.", "Debye temperature: 453 K, from a mean speed of 3.65 km/s, which is over the single crystal's directions and weights the slowest waves most.", "Cahill's model gives 1.03 W/(m K) at 300 K for the conductivity that its lattice would have as a glass, which is roughly the least that it could have.", "In LDA it is a metal, whose electrons carry and scatter heat, so Slack's estimate is left out."]}, "run_times": {"this_calculation": ["LDA relaxation in a fixed cell for the elastic constants, 2 runs (1 atom, 30×30×30 k-mesh, 1 step): 7 to 9 s each on 4 vCPUs (AMD EPYC)."]}}